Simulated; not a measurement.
{"material": "amorphous Si₅₇H₄₃ at 1.769 g/cm³", "family": "covalent amorphous films", "design": {"base": "Si", "second": "H", "second_percent": 43, "third": null, "third_percent": 0, "fourth": null, "fourth_percent": 0, "packing": 85}, "nominal_atomic_percent": {"H": 43.0, "Si": 57.0}, "method": "One cell of this glass, which learned potentials quenched from the melt and DFT then relaxed. One cell's values scatter about the glass's. Springs hindered gas molecules from forming while it was hot, and where there is Si they also hinder any O from bonding to C or H. The density is an input. So fast a quench leaves far more dangling bonds than a real film has, and the composition may really crystallise or unmix. VASP then calculated the cells in r²SCAN+rVV10 at one k-point, without spin. A cell counts as relaxed if no force is over 0.15 eV/Å. A learned potential proposes how the ions follow a strain or a field, and directions in which it slides are pinned. That can leave one cell's modulus a fifth too high. The moduli are Voigt's averages, an upper bound. Neighbours are counted within 0.4 Å of the sum of their covalent radii but not across four-membered rings, and their means are over the atoms other than hydrogen. The mean bond length averages each kind of bond's median, and leaves out bonds to hydrogen. The formation energy is from the elements' crystals and molecules, whose runs had their own cutoff and k-meshes, with no correction. The electrons' responses are plain r²SCAN's. The spectrum is of independent electrons on a finer mesh, with the empty bands raised by HSE06's shift. The index is at 633 nm, from ε∞ in a finite field, with that spectrum's dispersion. A defect's absorption can pull a cell's index below √ε∞.", "check_against_measurements": {"summary": "Against measurements on deposited films, at their measured densities, this method's mean error, and its root-mean-square error in a change, were: Young's modulus 15% high and 31% (9 cases, and 4 with no value); index 31% high and 76% (10 cases, and 7 with no value); dielectric constant κ 4% low and 23% (13 cases, and 1 with no value). Over amorphous materials of all sorts, they were 1% high and 2% for 50 bond lengths, and 1% high and 13% for 53 coordination numbers. The index did no better than predicting no change. No formation energy or thermal conductivity was compared.", "properties": {"Young's modulus": {"bar": "missed, with an error in a change of 31%, against a bar of 22% and 143% for predicting no change", "least_change_taken_as_resolved": "37%"}, "dielectric constant κ": {"bar": "missed, with an error in a change of 23%, against a bar of 15% and 40% for predicting no change", "least_change_taken_as_resolved": "27%"}, "mean bond length": {"bar": "missed, with an error in a change of 2.7% among films, against a bar of 2% and 22% for predicting no change", "least_change_taken_as_resolved": "4%"}, "mean coordination number": {"bar": "missed, with an error in a change of 13% (15% among films), against a bar of 10% and 69% for predicting no change", "least_change_taken_as_resolved": "17%"}}, "failed": {"refractive index": "an error in a change of 76%, against a bar of 3.5% and 18% for predicting no change"}}, "atoms_in_the_cell": {"H": 62, "Si": 82}, "density_g_per_cm3": 1.769, "youngs_modulus_gpa": 45.497, "mean_coordination": 3.988, "mean_bond_length_angstrom": 2.346, "formation_energy_ev_per_atom": 0.169, "pressure_gpa": 0.502, "bulk_modulus_gpa": 27.494, "shear_modulus_gpa": 18.582, "failures": [], "structure_from_the_learned_potential": {"cubic_cell_side_angstrom": 13.046, "positions_angstrom": {"H": [[12.141, 5.781, 1.04], [10.644, 7.525, 3.044], [5.381, 10.874, 11.037], [7.585, 11.974, 10.619], [1.13, 2.557, 3.762], [9.738, 9.384, 3.051], [10.121, 4.035, 2.506], [6.251, 5.635, 12.388], [3.66, 7.144, 7.714], [8.823, 2.661, 1.031], [7.073, 12.9, 0.182], [1.306, 5.806, 11.983], [8.865, 2.566, 8.984], [7.383, 1.317, 2.723], [7.157, 4.378, 2.352], [0.266, 4.721, 6.726], [1.991, 2.531, 1.763], [2.384, 10.204, 0.639], [2.568, 8.485, 11.429], [4.157, 2.192, 4.522], [9.631, 1.256, 11.838], [10.411, 5.405, 3.969], [1.343, 5.38, 4.354], [7.385, 7.446, 0.949], [11.96, 1.873, 12.357], [1.59, 10.663, 11.714], [5.292, 2.042, 1.489], [6.542, 2.426, 9.444], [4.946, 10.784, 8.66], [4.415, 8.57, 9.337], [3.973, 9.926, 12.762], [4.351, 1.675, 6.89], [7.096, 3.477, 11.847], [12.216, 10.993, 12.024], [3.273, 8.04, 1.596], [12.687, 4.649, 3.063], [1.325, 5.915, 1.849], [3.354, 0.775, 1.068], [3.3, 11.358, 10.169], [9.395, 0.776, 8.332], [2.868, 11.93, 12.485], [3.785, 0.89, 9.008], [9.581, 13.01, 0.809], [4.996, 0.999, 12.571], [3.85, 4.245, 1.798], [11.374, 10.306, 1.29], [4.481, 3.596, 9.823], [2.877, 4.035, 12.047], [11.293, 3.285, 4.308], [11.249, 1.519, 2.154], [9.764, 8.648, 5.56], [7.614, 8.628, 10.834], [6.23, 9.309, 12.635], [3.613, 5.854, 9.706], [12.729, 3.091, 10.274], [0.01, 3.533, 0.534], [9.622, 8.124, 1.486], [6.715, 11.033, 7.59], [5.331, 1.222, 10.282], [7.088, 8.436, 9.052], [8.186, 10.13, 0.84], [5.837, 0.113, 8.223]], "Si": [[12.444, 5.64, 7.527], [2.799, 12.408, 11.084], [5.016, 10.323, 4.337], [8.91, 4.046, 6.174], [7.073, 7.851, 6.212], [8.869, 11.404, 11.136], [10.124, 7.275, 8.645], [6.436, 4.836, 3.583], [12.275, 12.472, 12.27], [12.438, 8.778, 5.226], [6.672, 12.461, 7.212], [2.135, 12.197, 6.812], [0.913, 2.307, 9.974], [7.206, 5.262, 9.369], [8.934, 13.009, 7.175], [3.107, 0.98, 7.702], [12.714, 1.719, 6.47], [1.404, 10.601, 1.668], [0.681, 6.959, 8.985], [10.42, 10.797, 9.476], [7.752, 7.298, 8.367], [12.575, 11.531, 9.054], [7.341, 10.472, 2.026], [0.523, 1.315, 4.329], [2.55, 10.597, 3.762], [8.776, 9.08, 11.634], [10.821, 5.035, 9.069], [10.731, 2.68, 5.547], [6.193, 8.682, 2.982], [0.125, 6.368, 11.263], [12.085, 0.441, 2.763], [1.374, 9.329, 11.134], [11.768, 3.253, 12.87], [9.389, 5.526, 12.66], [5.706, 3.557, 8.978], [12.506, 8.435, 12.044], [11.301, 4.981, 11.344], [12.882, 12.472, 6.989], [7.359, 4.938, 11.673], [2.533, 2.636, 11.669], [0.683, 9.417, 8.949], [0.507, 12.74, 1.136], [12.955, 5.877, 2.286], [10.631, 12.121, 3.967], [8.981, 10.523, 3.63], [9.983, 12.981, 12.423], [1.701, 9.069, 5.346], [4.177, 7.487, 2.649], [1.494, 2.626, 7.706], [0.608, 0.011, 10.476], [5.927, 12.492, 4.977], [2.263, 9.986, 7.41], [10.729, 8.705, 10.431], [4.753, 0.723, 1.906], [9.522, 0.772, 5.078], [12.478, 9.303, 1.258], [8.759, 7.631, 0.402], [4.267, 1.139, 11.288], [9.575, 6.028, 5.029], [2.205, 12.744, 4.571], [4.343, 9.52, 8.203], [8.599, 9.574, 5.783], [5.309, 10.454, 12.452], [4.219, 5.142, 2.936], [9.85, 3.735, 1.084], [4.19, 0.739, 4.157], [5.056, 3.238, 6.81], [7.477, 6.883, 4.179], [7.412, 1.122, 4.209], [4.992, 8.775, 6.119], [2.949, 4.337, 6.908], [3.378, 7.553, 4.898], [6.073, 12.081, 0.926], [11.644, 10.972, 5.712], [6.861, 3.228, 5.237], [1.925, 1.534, 0.666], [8.907, 3.966, 8.484], [2.762, 5.31, 4.802], [12.08, 7.888, 3.076], [11.118, 7.2, 6.451], [2.858, 6.14, 8.454], [9.837, 10.885, 7.227]]}}, "structure_relaxed_by_dft": {"cubic_cell_side_angstrom": 13.046, "positions_angstrom": {"H": [[12.043, 5.807, 1.031], [10.624, 7.548, 3.079], [5.257, 10.863, 11.089], [7.525, 11.914, 10.704], [1.131, 2.559, 3.82], [9.734, 9.382, 3.018], [10.13, 3.927, 2.587], [6.311, 5.561, 12.546], [3.311, 7.335, 7.534], [8.858, 2.631, 0.994], [7.043, 12.892, 0.194], [1.305, 5.78, 11.971], [8.707, 2.574, 8.942], [7.305, 1.232, 2.725], [7.131, 4.488, 2.153], [0.24, 4.679, 6.806], [2.074, 2.471, 1.82], [2.397, 10.216, 0.656], [2.578, 8.427, 11.422], [4.212, 2.223, 4.58], [9.64, 1.129, 11.771], [10.466, 5.403, 3.963], [1.293, 5.455, 4.206], [7.561, 7.433, 1.136], [11.924, 1.819, 12.353], [1.644, 10.637, 11.74], [5.219, 2.034, 1.493], [6.275, 2.473, 8.936], [5.028, 10.681, 8.685], [4.397, 8.468, 9.348], [3.985, 9.816, 12.897], [4.337, 1.41, 6.864], [7.203, 3.435, 11.866], [12.295, 10.941, 12.017], [3.283, 8.079, 1.611], [12.686, 4.641, 3.018], [1.277, 5.946, 1.75], [3.348, 0.627, 1.101], [3.317, 11.363, 10.09], [9.515, 0.762, 8.322], [2.919, 11.915, 12.451], [3.694, 0.899, 9.098], [9.622, 12.935, 0.799], [5.049, 0.988, 12.572], [3.847, 4.294, 1.748], [11.372, 10.346, 1.293], [4.341, 3.708, 9.59], [2.881, 4.01, 12.122], [11.351, 3.328, 4.355], [11.262, 1.526, 2.134], [9.772, 8.655, 5.489], [7.589, 8.444, 10.862], [6.282, 9.329, 12.619], [3.653, 6.041, 9.512], [12.778, 3.075, 10.306], [0.056, 3.453, 0.516], [9.846, 8.208, 1.399], [6.769, 11.052, 7.681], [5.404, 1.389, 10.279], [7.128, 8.529, 8.982], [8.182, 10.162, 0.824], [5.868, 0.147, 8.306]], "Si": [[12.395, 5.616, 7.554], [2.863, 12.406, 11.041], [5.03, 10.315, 4.387], [8.869, 4.06, 6.157], [7.047, 7.738, 6.212], [8.821, 11.3, 11.135], [10.103, 7.239, 8.655], [6.48, 4.825, 3.468], [12.311, 12.423, 12.257], [12.44, 8.772, 5.245], [6.689, 12.481, 7.29], [2.103, 12.214, 6.91], [0.961, 2.301, 9.974], [7.163, 5.294, 9.5], [8.957, 13.036, 7.176], [3.182, 1.005, 7.711], [12.7, 1.732, 6.522], [1.42, 10.595, 1.703], [0.596, 6.96, 9.022], [10.376, 10.749, 9.453], [7.73, 7.289, 8.407], [12.54, 11.522, 9.081], [7.344, 10.479, 2.025], [0.502, 1.316, 4.371], [2.555, 10.614, 3.808], [8.742, 8.978, 11.628], [10.774, 4.984, 9.09], [10.738, 2.711, 5.571], [6.212, 8.698, 2.998], [0.102, 6.351, 11.296], [12.083, 0.453, 2.778], [1.405, 9.31, 11.151], [11.786, 3.204, 12.88], [9.446, 5.505, 12.75], [5.591, 3.783, 8.77], [12.513, 8.442, 12.062], [11.294, 4.946, 11.364], [12.847, 12.487, 7.026], [7.415, 4.915, 11.77], [2.591, 2.611, 11.692], [0.674, 9.404, 8.977], [0.509, 12.717, 1.157], [12.921, 5.887, 2.248], [10.636, 12.12, 3.976], [8.991, 10.52, 3.628], [10.0, 12.872, 12.402], [1.705, 9.073, 5.375], [4.189, 7.5, 2.653], [1.543, 2.631, 7.695], [0.643, 13.044, 10.471], [5.93, 12.487, 5.047], [2.273, 9.988, 7.444], [10.719, 8.668, 10.431], [4.739, 0.712, 1.976], [9.535, 0.799, 5.062], [12.467, 9.32, 1.276], [8.874, 7.631, 0.454], [4.345, 1.147, 11.274], [9.596, 6.017, 5.004], [2.183, 12.751, 4.657], [4.35, 9.447, 8.232], [8.572, 9.532, 5.762], [5.276, 10.414, 12.502], [4.215, 5.145, 2.924], [9.896, 3.69, 1.142], [4.176, 0.762, 4.254], [5.282, 4.46, 6.605], [7.501, 6.859, 4.142], [7.389, 1.13, 4.225], [4.983, 8.712, 6.132], [2.941, 4.383, 6.845], [3.36, 7.537, 4.889], [6.042, 12.073, 0.942], [11.655, 10.971, 5.716], [6.812, 3.28, 5.202], [1.983, 1.492, 0.703], [8.815, 3.986, 8.486], [2.683, 5.314, 4.742], [12.069, 7.893, 3.091], [11.097, 7.182, 6.452], [2.746, 6.217, 8.339], [9.809, 10.873, 7.19]]}}, "run_times": ["melt and quenches on learned NEPs in LAMMPS, and an anneal on PET-MAD-S 1.6, 6 runs (144 to 145 atoms): 3,281 to 8,587 s each on 4 vCPUs (AMD EPYC, Intel Xeon).", "r²SCAN+rVV10 relaxation in VASP, 6 runs (144 to 145 atoms): 271 to 1,082 s each on 16 vCPUs (AMD EPYC, Intel Xeon).", "r²SCAN response to a field in VASP, 3 runs (144 atoms): 490 to 1,138 s each on 16 vCPUs (AMD EPYC, Intel Xeon).", "r²SCAN response to a field in VASP (again, by damped steps, as the Born charges had missed their sum rule) (144 atoms): 2,029 s on 16 vCPUs (AMD EPYC).", "r²SCAN+rVV10 force constants in VASP, 3 runs (144 atoms): 538 to 774 s each on 16 vCPUs (AMD EPYC).", "r²SCAN+rVV10 elastic constants in VASP, 6 runs (144 to 145 atoms): 697 to 1,214 s each on 16 vCPUs (AMD EPYC, Intel Xeon).", "HSE06 levels in VASP, 4 runs (144 atoms): 65 to 124 s each on 16 vCPUs (AMD EPYC, Intel Xeon).", "r²SCAN optical spectrum in VASP, 4 runs (144 atoms): 289 to 377 s each on 16 vCPUs (AMD EPYC, Intel Xeon).", "r²SCAN response to a field in VASP, with no result: 76 s on 16 vCPUs (AMD EPYC)."]}